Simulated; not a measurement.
{"title": "First ligand exchange, on β-Si₃N₄(0001) with 6.0 NH₂ and 6.0 NH per nm²: InCl₃ monomer binds at N–H and loses Cl as HCl", "sort": "first ligand exchange", "process": "Steps of this sort occur in a precursor's half-cycle of atomic layer deposition. These molecules and this surface are one of many combinations that were calculated for comparison, and need not be a working process.", "equation": "N–H* + InCl₃ → N–InCl₂* + HCl", "notation": "A star marks what is bound to the surface. InCl₃ arrives as a monomer. Such compounds can form dimers or chains, and the energies leave out what it takes to part those.", "surface": "β-Si₃N₄(0001) with 6.0 NH₂ and 6.0 NH per nm²", "molecules": ["InCl₃, indium trichloride", "HCl, hydrogen chloride"], "series": [{"series": "on several surfaces: InCl₃ monomer binds at X–H and loses Cl as HCl", "what_changes": "the surface", "here": "β-Si₃N₄(0001) with 6.0 NH₂ and 6.0 NH per nm²"}, {"series": "on β-Si₃N₄(0001) with 6.0 NH₂ and 6.0 NH per nm²: MCl₃ binds at N–H and loses Cl as HCl", "what_changes": "the central atom M", "here": "In (monomer)"}, {"series": "on β-Si₃N₄(0001) with 6.0 NH₂ and 6.0 NH per nm²: InL₃ binds at N–H and loses L as HL", "what_changes": "the ligand L", "here": "Cl (monomer)"}], "method": {"slab": "The slab was cut from the bulk crystal, with five atomic planes. Its lowest layers are held at the bulk's places, and their cut bonds are capped with H. Its top was annealed with the learned potential PET-MAD-S 1.6, and r²SCAN+rVV10 then chose among several forms. The cell has r²SCAN+rVV10's own lattice constants. The crystal's own narrow channels run straight through the slab, to its held back. For this record DFT relaxed all but the 60 held atoms of the slab's 159 (Si₄₅N₆₉H₄₅), in a periodic cell of 13.16 by 13.16 Å at 120° (1.50 nm²) that is 25 Å high. Any DFT that went into making the slab beforehand, as for its lattice constants, was done in our DFT code, another plane-wave PAW code.", "dft": "Plane-wave PAW DFT in VASP 6.6.1, with a cutoff of 500 eV, the Γ point alone, Gaussian smearing of 0.01 eV and a dipole correction. Each gas is one molecule in a box, at the same cutoff. The PAW datasets are VASP's Cl_h, H_GW, In_d, N_GW_new and Si, whose projectors are applied in real space on slabs. Structures were converged on r²SCAN+rVV10's own forces, to 0.03 eV/Å unless a doubt says otherwise, by our optimiser, in which a learned potential only chooses the next point. Each energy is then a single point from a fresh start, with its total moment held at a whole number. Where a closed shell on a slab had orbitals that polarise easily, or a narrow gap, a start with opposed moments was tried too, and a triplet if that won, if the gap was narrow or, in r²SCAN+rVV10, if one atom had filled and empty levels close together. A molecule with a small gap was tried at other total moments. Other methods began from r²SCAN+rVV10's moments, and on a slab kept an open shell's total. The lowest state is given, and that search can miss a lower one. The values in HSE06-D3(BJ), rev-vdW-DF2 and RPBE are such single points on r²SCAN+rVV10's structures, and not those methods' own minima or saddles. RPBE has no dispersion term, so can put a state that dispersion binds, as it does a large adsorbed molecule, far too high. Short launches in RPBE start each run, seed its spins, and print the charges of r²SCAN+rVV10's orbitals, which they then hold still. Their energies and forces, of which VASP can warn, aren't used.", "search": "Paths were searched with the potential PET-MAD (PET-MAD-S 1.6, learned from r²SCAN without spin), with D3(BJ) added. From 26 choices of reacting atoms it relaxed 207 poses with the bonds half made, tried to climb from 33 of them to saddles, and drove the bonds from 20 other starts, and found 34 paths, repeats included. The choices were of these sorts: at an NH₂ bonded to one Si, with that group's own hydrogen; at an NH₂ bonded to one Si, with the proton brought to an NH bonded to two Si; at an NH₂ bonded to one Si, with the proton brought to an NH₂ bonded to one Si; at an NH bonded to two Si, with that group's own hydrogen; at an NH bonded to two Si, with the proton brought to an NH₂ bonded to one Si; at an NH bonded to two Si, with the proton brought to an NH bonded to two Si; at an NH bonded to two Si, with that group's own hydrogen, from a start that also touches an NH₂ bonded to one Si; at an NH₂ bonded to one Si, with that group's own hydrogen, from a start that also touches an NH bonded to two Si; and 1 more. A second learned potential made 157 further searches for saddles and relaxed 200 poses of the adsorbed gas. The path that is given began as the second potential's proposal. 10 of the lowest paths were then tried in DFT. The record gives one that runs downhill from the gas if there is one, and otherwise the lowest, preferring those without side reactions. Each saddle has a negative curvature in DFT, and was followed down on both sides. A lower path, or another reaction altogether, may exist. Any barrier between the gas and the path's start wasn't searched for in DFT.", "clusters": "A value “on a cluster” is the slab's in HSE06-D3(BJ), plus the named method's less HSE06-D3(BJ)'s on H16Cl3InN4Si4, which is cut from each structure around the reacting atoms, with H on its 11 cut bonds. A gas is its own cluster. Those runs are PySCF's, all-electron and scalar-relativistic (X2C), with density fitting and no counterpoise correction. The functionals are in x2c-TZVPPall with added diffuse functions, and the VV10 and rVV10 terms are evaluated on densities that were converged without them. Whatever the cluster leaves out, such as most of a molecule's binding by dispersion, stays the hybrid's. As a test of the cut, the change from r²SCAN+rVV10 to HSE06-D3(BJ) in the barrier differs by 0.03 eV between cluster and slab, or 3% of that value. In six other cases, ωB97M-V's values on a cluster lay a mean 0.07 eV (6%) from its values on the whole slab in our DFT code, mostly binding more, and 0.19 eV (25%) for one adsorption.", "zero_point_terms": "They are harmonic, from the vibrations of 12 atoms at and around the reacting bonds, with all the others held. Each is for r²SCAN+rVV10's own states, and needn't suit a method whose value is between others. DFT's are from central differences of 0.03 Å, which soften the turning of an X–H, so that a free H₂'s or HF's reads up to about 200i cm⁻¹. "}, "known_errors": ["This sort of step missed our check against measurements. Against 4 measured apparent activation energies, of silanes with silica's OH and of water with Al–CH₃, with zero-point terms added, r²SCAN+rVV10 was off by 0.27 eV on average (31% of their mean size), and too low in 2. On the same structures the error was 0.26 eV (30%) in HSE06-D3(BJ), 0.28 eV (33%) in rev-vdW-DF2, 0.48 eV (56%) in RPBE. Of 5 differences over 0.3 eV between those cases, r²SCAN+rVV10 had the right sign in 3, and was off by 0.45 eV (55%) on average. One reference was measured in supercritical CO₂, and one is our slope through two measured rates. No barrier of a metal precursor, or on a nitride, was checked. As a rough test of energies, one molecule's ligand exchanges in r²SCAN+rVV10 released this share of a whole cycle's measured heat, which includes the film's condensation: 72% for Al₂O₃. These checks, and any counts of repeated searches, are from calculations in our DFT code, another code. On our DFT code's structures for 81 cases, VASP's barriers and energies differed from that code's by a mean 0.016 eV in r²SCAN+rVV10 (1.4% of their mean size), by 0.009 eV or less in HSE06-D3(BJ) and RPBE (under 1%), and by 0.031 eV in rev-vdW-DF2 (3%). In the 38 quickest of 64 cases that were repeated whole, r²SCAN+rVV10's values differed by a median 0.013 eV (1%). But three of those searches ended with another path or site, and had values up to fourfold, or 1.5 eV, apart.", "In 97 random steps of this kind, searched with one potential, a second search with twice the tries found a path more than 0.1 eV lower, or one with no barrier, in 16, where barriers averaged 0.9 eV. Three slower ones hadn't ended, and neither search can find a mechanism that wasn't among its routes.", "In our DFT code, a finer k-mesh moved barriers and reaction energies by under 0.01 eV on average (under 1%), and by 0.17 eV at most.", "Energies are electronic ones, extrapolated to no smearing, with no zero-point, thermal or entropy terms and no spin–orbit coupling. They hold for this slab and coverage, and the slab's size wasn't varied for this case."], "reacting_bonds": {"site_and_mechanism": "at an NH₂ bonded to one Si, with the proton brought to an NH bonded to two Si (as the search began, since a pair that it drew together doesn't meet on the path)", "bonds_to_form": ["In160–N134"], "bonds_to_break": ["N134–H137", "In160–Cl162"], "pairs_that_the_search_drew_together": ["H137–Cl162", "H137–N104"]}, "outcome": "Two saddles were found on the path. The path's largest rise is from the adsorbed complex to the products apart.", "values": [{"quantity": "barrier", "definition": "The energy of saddle 2 less that of the adsorbed complex. It's the path's largest rise from a minimum to a later saddle. The path itself starts 0.20 eV above the latter, and no barrier between those two was calculated.", "eV": {"r²SCAN+rVV10": 0.8, "HSE06-D3(BJ)": 0.82, "rev-vdW-DF2": 0.81, "RPBE": 1.29, "ωB97M-V on a cluster": 0.94}, "agreement": "The slab's 3 methods with dispersion span 0.02 eV, or 2% of r²SCAN+rVV10's value.", "zero_point_term_to_add_eV": {"r²SCAN+rVV10": -0.11}}, {"quantity": "saddle's energy from the gas", "definition": "The energy of saddle 2 less that of the reactants apart. It's negative where the saddle lies below the gas's level.", "eV": {"r²SCAN+rVV10": -1.23, "HSE06-D3(BJ)": -1.37, "rev-vdW-DF2": -1.02, "RPBE": 0.31, "ωB97M-V on a cluster": -1.18}, "agreement": "The slab's 3 methods with dispersion agree on the sign, and span 0.35 eV, or 28% of r²SCAN+rVV10's value. RPBE, without dispersion, has the opposite sign to r²SCAN+rVV10.", "zero_point_term_to_add_eV": {"r²SCAN+rVV10": -0.05}}, {"quantity": "reverse barrier, out of an earlier well", "definition": "The energy of saddle 1 less that of intermediate 2. It's the largest such rise on the way back from the path's end. Intermediate 2 comes before the step's own change is complete, and from the path's end back to it the largest rise is only 0.00 eV in r²SCAN+rVV10.", "eV": {"r²SCAN+rVV10": 0.33, "HSE06-D3(BJ)": 0.35, "rev-vdW-DF2": 0.31, "RPBE": 0.13, "ωB97M-V on a cluster": 0.33}, "agreement": "The slab's 3 methods with dispersion span 0.04 eV, or 12% of r²SCAN+rVV10's value.", "zero_point_term_to_add_eV": {"r²SCAN+rVV10": -0.03}}, {"quantity": "largest rise", "definition": "Each method's own largest rise from one state to a later one, between the reactants and the products, among the states that it calculated. In r²SCAN+rVV10 it's from the adsorbed complex to the products apart.", "eV": {"r²SCAN+rVV10": 1.85, "HSE06-D3(BJ)": 1.88, "rev-vdW-DF2": 1.79, "RPBE": 1.62, "ωB97M-V on a cluster": 1.83}, "agreement": "The slab's 3 methods with dispersion span 0.09 eV, or 5% of r²SCAN+rVV10's value.", "zero_point_term_to_add_eV": {"r²SCAN+rVV10": -0.21}}, {"quantity": "adsorption energy", "definition": "The energy of the adsorbed complex less that of the reactants apart. It's negative where the gas binds, before it reacts. Places near the reacting sites were searched, and DFT also began from the lowest pose of a separate search over the whole face.", "eV": {"r²SCAN+rVV10": -2.03, "HSE06-D3(BJ)": -2.18, "rev-vdW-DF2": -1.83, "RPBE": -0.98, "ωB97M-V on a cluster": -2.12}, "agreement": "The slab's 3 methods with dispersion agree on the sign, and span 0.35 eV, or 17% of r²SCAN+rVV10's value. RPBE, without dispersion, has the same sign as r²SCAN+rVV10.", "zero_point_term_to_add_eV": {"r²SCAN+rVV10": 0.06}}, {"quantity": "reaction energy", "definition": "The energy of the products apart less that of the reactants apart. It's negative where the step releases energy. The surface after was relaxed from this path's end, and may not be in its lowest form.", "eV": {"r²SCAN+rVV10": -0.18, "HSE06-D3(BJ)": -0.31, "rev-vdW-DF2": -0.03, "RPBE": 0.64, "ωB97M-V on a cluster": -0.29}, "agreement": "The slab's 3 methods with dispersion agree on the sign, and span 0.28 eV, or 156% of r²SCAN+rVV10's value. RPBE, without dispersion, has the opposite sign to r²SCAN+rVV10.", "zero_point_term_to_add_eV": {"r²SCAN+rVV10": -0.15}}, {"quantity": "reaction energy to the lowest product found", "definition": "The same equation's energy, to the lowest product of a separate search over sites and conformers, which a learned potential proposed and DFT relaxed. No path to that product was calculated. This case's series take this value. Its route or site, before it relaxed: at an NH bonded to two Si, with that group's own hydrogen, from a start that also touches an NH₂ bonded to one Si.", "eV": {"r²SCAN+rVV10": -0.67, "HSE06-D3(BJ)": -0.79, "rev-vdW-DF2": -0.47, "RPBE": 0.47}, "agreement": "The slab's 3 methods with dispersion agree on the sign, and span 0.32 eV, or 48% of r²SCAN+rVV10's value. RPBE, without dispersion, has the opposite sign to r²SCAN+rVV10."}, {"quantity": "reaction energy before anything leaves", "definition": "The energy of the path's end less that of the reactants apart. At the path's end the acid is a salt, with its proton on N104, 3.1 Å from the halide.", "eV": {"r²SCAN+rVV10": -1.23, "HSE06-D3(BJ)": -1.37, "rev-vdW-DF2": -1.02, "RPBE": 0.31, "ωB97M-V on a cluster": -1.2}, "agreement": "The slab's 3 methods with dispersion agree on the sign, and span 0.35 eV, or 28% of r²SCAN+rVV10's value. RPBE, without dispersion, has the opposite sign to r²SCAN+rVV10.", "zero_point_term_to_add_eV": {"r²SCAN+rVV10": -0.01}}, {"quantity": "desorption energy of what leaves", "definition": "The energy of the products apart less that of the path's end. It includes the surface's relaxation afterwards, and no barrier to it was searched for. At the path's end the acid is a salt, with its proton on N104, 3.1 Å from the halide.", "eV": {"HSE06-D3(BJ)": 1.06, "rev-vdW-DF2": 0.99, "RPBE": 0.33, "ωB97M-V on a cluster": 0.91}, "zero_point_term_to_add_eV": {"r²SCAN+rVV10": -0.15}}], "rate_constants": {"about": "log₁₀ of rates in s⁻¹ over one saddle at one site, by harmonic transition-state theory. Each takes its method's energies, and r²SCAN+rVV10's quantum vibrations of the atoms that the zero-point terms cover, with those under 50 cm⁻¹ raised to that. The spread is that of the methods with dispersion. It isn't the whole error, since tunnelling, other paths, anharmonic motion and the other atoms' entropy are left out. None is given where a barrier is too low for the theory, or from a molecule that the method binds by under 3kT. They haven't been checked against measurements, and aren't rates of growth or etching.", "tables": [{"of": "From the adsorbed complex over saddle 2. The molecule can desorb instead, so this doesn't rank gases by how readily they react. The products lie above this saddle, so the whole step can be far slower.", "rates": [{"celsius": 100, "log10_per_second": {"r²SCAN+rVV10": 2.5, "HSE06-D3(BJ)": 2.3, "rev-vdW-DF2": 2.4, "RPBE": -4.2, "ωB97M-V on a cluster": 0.6}, "spread_in_decades": 1.9}, {"celsius": 200, "log10_per_second": {"r²SCAN+rVV10": 4.5, "HSE06-D3(BJ)": 4.3, "rev-vdW-DF2": 4.4, "RPBE": -0.8, "ωB97M-V on a cluster": 3.0}, "spread_in_decades": 1.5}, {"celsius": 300, "log10_per_second": {"r²SCAN+rVV10": 5.8, "HSE06-D3(BJ)": 5.6, "rev-vdW-DF2": 5.7, "RPBE": 1.4, "ωB97M-V on a cluster": 4.6}, "spread_in_decades": 1.2}, {"celsius": 400, "log10_per_second": {"r²SCAN+rVV10": 6.7, "HSE06-D3(BJ)": 6.6, "rev-vdW-DF2": 6.6, "RPBE": 3.0, "ωB97M-V on a cluster": 5.7}, "spread_in_decades": 1.0}]}, {"of": "Backwards from intermediate 2 over saddle 1.", "rates": [{"celsius": 100, "log10_per_second": {"r²SCAN+rVV10": 8.5, "HSE06-D3(BJ)": 8.3, "rev-vdW-DF2": 8.8, "RPBE": 11.3, "ωB97M-V on a cluster": 8.5}, "spread_in_decades": 0.5}, {"celsius": 200, "log10_per_second": {"r²SCAN+rVV10": 9.4, "HSE06-D3(BJ)": 9.2, "rev-vdW-DF2": 9.6, "RPBE": 11.6, "ωB97M-V on a cluster": 9.4}, "spread_in_decades": 0.4}, {"celsius": 300, "log10_per_second": {"r²SCAN+rVV10": 10.0, "HSE06-D3(BJ)": 9.9, "rev-vdW-DF2": 10.1, "RPBE": 11.8, "ωB97M-V on a cluster": 10.0}, "spread_in_decades": 0.2}, {"celsius": 400, "log10_per_second": {"r²SCAN+rVV10": 10.4, "HSE06-D3(BJ)": 10.3, "rev-vdW-DF2": 10.5, "RPBE": 11.9, "ωB97M-V on a cluster": 10.4}, "spread_in_decades": 0.2}]}]}, "notes": ["Where two minima follow each other on the path, the saddle between them wasn't located. They can differ in conformation or in bonding.", "HSE06-D3(BJ)'s exact exchange is on VASP's coarser grid (PRECFOCK = Fast). "], "states": {"about": "All of these are r²SCAN+rVV10's, unless a key names another method. An atom's number is its place in the cell, and a bonded neighbour is any atom within about 1.3 times the sum of the covalent radii, which at a saddle can be a mere contact. Energies count from the surface before the step, with any arriving gas far away. An imaginary wavenumber is from DFT's curvature along a direction that the optimiser's model gave, so its size is roughly a lower limit. Stiff vibrations are the harmonic ones above 1300 cm⁻¹, of the atoms around the reacting bonds alone. A slab's gap and edges are those of the whole thin slab at its k-points, surface states and underside included, so they aren't the material's own. Where a molecule has no bound empty level, its LUMO is a state of its box. The dipole is the whole cell's, and is positive where its positive end is on top. Bader's charges are from VASP's smooth valence density, in basins that critic2 found, and in tests lay up to 0.23 e from those of our DFT code (about 6% of Si's, and 10% of H's). ", "in_order": [{"state": "the surface before the step", "is": "a minimum", "lengths_Å": {"N134–H137": 1.01, "H137–N104": 3.8}, "stiff_vibrations_per_cm": [1527, 3393, 3502, 3603], "bonded_neighbours_Å": {"N104": "H128 1.02, Si68 1.71, Si91 1.71", "N134": "H140 1.01, H137 1.01, Si86 1.73", "H137": "N134 1.01"}, "bader_charges_e": {"N104": -2.02, "N134": -1.67, "H137": 0.43}, "gap_eV": {"r²SCAN+rVV10": 3.7, "HSE06-D3(BJ)": 4.14}, "band_edges_from_the_vacuum_eV": {"r²SCAN+rVV10": {"highest_filled": -4.24, "lowest_empty": -0.54}, "HSE06-D3(BJ)": {"highest_filled": -4.86, "lowest_empty": -0.72}}, "dipole_e_Å": 0.75}, {"state": "the arriving gas", "is": "a molecule of InCl₃", "lengths_Å": {"In160–Cl162": 2.3}, "bonded_neighbours_Å": {"In160": "Cl161 2.30, Cl162 2.30, Cl163 2.30", "Cl162": "In160 2.30"}, "bader_charges_e": {"In160": 1.59, "Cl162": -0.53}, "homo_lumo_gap_eV": {"r²SCAN+rVV10": 4.8, "HSE06-D3(BJ)": 5.73}}, {"state": "the adsorbed complex", "is": "a minimum off the path, the lowest that was found with the gas whole, which may lie at another site", "energy_eV": -2.03, "lengths_Å": {"In160–Cl162": 2.35, "In160–N134": 2.18, "In160–H137": 2.6}, "stiff_vibrations_per_cm": [1590, 3082, 3297, 3379], "bonded_neighbours_Å": {"N134": "H137 1.03, H140 1.04, Si86 1.79, In160 2.18", "H137": "N134 1.03", "In160": "N134 2.18, Cl162 2.35, Cl163 2.36, Cl161 2.36", "Cl162": "In160 2.35"}, "bader_charges_e": {"N134": -1.65, "H137": 0.46, "In160": 1.65, "Cl162": -0.61, "sum over the atoms from the gas": -0.21}, "gap_eV": {"r²SCAN+rVV10": 3.22, "HSE06-D3(BJ)": 4.07}, "dipole_e_Å": -0.42}, {"state": "the path's start", "is": "a minimum", "energy_eV": -1.83, "lengths_Å": {"In160–N134": 2.29, "N134–H137": 1.03, "In160–Cl162": 2.47, "H137–Cl162": 3.96, "H137–N104": 1.94}, "other_bonds_since_the_reactants": "N144–In160 formed"}, {"state": "saddle 1", "is": "a saddle", "energy_eV": -1.24, "lengths_Å": {"In160–N134": 2.17, "N134–H137": 1.03, "In160–Cl162": 3.59, "H137–Cl162": 3.62, "H137–N104": 1.91}, "angles_deg": {"H137–N134–In160": 107, "Cl162–In160–N134": 54}, "stiff_vibrations_per_cm": [1452, 2561, 3242, 3302], "bonded_neighbours_Å": {"N104": "H128 1.03, Si68 1.72, Si91 1.73", "N134": "H137 1.03, H140 1.07, Si86 1.77, In160 2.17", "H137": "N134 1.03", "In160": "N134 2.17, N144 2.28, Cl163 2.36, Cl161 2.37", "Cl162": "none"}, "bader_charges_e": {"N104": -2.01, "N134": -1.69, "H137": 0.51, "In160": 1.68, "Cl162": -0.79}, "gap_eV": {"r²SCAN+rVV10": 3.51, "HSE06-D3(BJ)": 4.37}, "dipole_e_Å": -1.06, "other_bonds_since_the_reactants": "N144–In160 formed"}, {"state": "intermediate 1", "is": "a minimum", "energy_eV": -1.46, "lengths_Å": {"In160–N134": 2.16, "N134–H137": 1.04, "In160–Cl162": 4.42, "H137–Cl162": 3.45, "H137–N104": 1.87}, "other_bonds_since_the_reactants": "N144–In160 formed"}, {"state": "intermediate 2", "is": "a minimum", "energy_eV": -1.57, "lengths_Å": {"In160–N134": 2.16, "In160–Cl162": 4.7, "H137–Cl162": 3.01, "H137–N104": 1.77}, "stiff_vibrations_per_cm": [1581, 2923, 3137, 3306], "bonded_neighbours_Å": {"N104": "H128 1.03, Si68 1.72, Si91 1.73", "H137": "N134 1.05", "In160": "N134 2.16, N144 2.21, Cl163 2.36, Cl161 2.37", "Cl162": "none"}, "bader_charges_e": {"N104": -2.0, "N134": -1.67, "H137": 0.51, "In160": 1.68, "Cl162": -0.78}, "gap_eV": {"r²SCAN+rVV10": 3.46, "HSE06-D3(BJ)": 4.37}, "dipole_e_Å": -0.82, "other_bonds_since_the_reactants": "N144–In160 formed"}, {"state": "saddle 2", "is": "a saddle", "energy_eV": -1.23, "lengths_Å": {"In160–N134": 2.09, "N134–H137": 1.49, "In160–Cl162": 4.67, "H137–Cl162": 3.13, "H137–N104": 1.16}, "angles_deg": {"H137–N134–In160": 111, "Cl162–In160–N134": 33}, "stiff_vibrations_per_cm": [1498, 1719, 3200, 3248], "bonded_neighbours_Å": {"N104": "H128 1.04, H137 1.16, Si68 1.79, Si91 1.80", "N134": "H140 1.03, Si86 1.72, In160 2.09", "H137": "N104 1.16", "In160": "N134 2.09, N144 2.24, Cl161 2.37, Cl163 2.38", "Cl162": "none"}, "bader_charges_e": {"N104": -1.89, "N134": -1.73, "H137": 0.51, "In160": 1.67, "Cl162": -0.78}, "gap_eV": {"r²SCAN+rVV10": 3.94, "HSE06-D3(BJ)": 4.84}, "dipole_e_Å": -0.98, "other_bonds_since_the_reactants": "N144–In160 formed"}, {"state": "the path's end", "is": "a minimum", "energy_eV": -1.23, "lengths_Å": {"In160–N134": 2.09, "N134–H137": 1.57, "In160–Cl162": 4.69, "H137–Cl162": 3.14, "H137–N104": 1.12}, "stiff_vibrations_per_cm": [1343, 1551, 1978, 3182, 3272], "bonded_neighbours_Å": {"N104": "H128 1.04, H137 1.12, Si68 1.80, Si91 1.81", "N134": "H140 1.03, Si86 1.72, In160 2.09", "H137": "N104 1.12", "In160": "N134 2.09, N144 2.24, Cl161 2.37, Cl163 2.38", "Cl162": "none"}, "bader_charges_e": {"N104": -1.89, "N134": -1.75, "H137": 0.52, "In160": 1.67, "Cl162": -0.78}, "gap_eV": {"r²SCAN+rVV10": 3.95, "HSE06-D3(BJ)": 4.84}, "dipole_e_Å": -0.98, "other_bonds_since_the_reactants": "N144–In160 formed"}, {"state": "the surface after the step", "is": "a minimum", "lengths_Å": {"In160–N134": 2.09}, "stiff_vibrations_per_cm": [3232, 3518], "bonded_neighbours_Å": {"N104": "H128 1.03, Si91 1.70, Si68 1.70", "N134": "H140 1.01, Si86 1.72, In160 2.09", "In160": "N134 2.09, N144 2.24, Cl161 2.39, Cl163 2.40"}, "bader_charges_e": {"N104": -2.07, "N134": -1.7, "In160": 1.67}, "gap_eV": {"r²SCAN+rVV10": 3.56, "HSE06-D3(BJ)": 4.39}, "band_edges_from_the_vacuum_eV": {"r²SCAN+rVV10": {"highest_filled": -5.58, "lowest_empty": -2.02}, "HSE06-D3(BJ)": {"highest_filled": -6.19, "lowest_empty": -1.81}}, "dipole_e_Å": -0.37, "other_bonds_since_the_reactants": "N144–In160 formed"}, {"state": "the leaving gas", "is": "a molecule of HCl", "lengths_Å": {"H137–Cl162": 1.28}, "stiff_vibrations_per_cm": [2973], "bonded_neighbours_Å": {"H137": "Cl162 1.28", "Cl162": "H137 1.28"}, "bader_charges_e": {"H137": 0.29, "Cl162": -0.29}, "homo_lumo_gap_eV": {"r²SCAN+rVV10": 7.79, "HSE06-D3(BJ)": 8.3}}]}, "structures": {"about": "Positions in Å of the reacting groups and the atoms that hold them, with the vacuum along +z. The slab is periodic in its plane, so two bonded atoms may be printed a cell apart. The minima and saddles are r²SCAN+rVV10's.", "the path's start": "Si68 2.67 7.40 11.56; Si86 1.48 9.85 12.98; Si91 1.14 5.15 13.03; N104 2.18 6.52 12.96; H128 2.98 6.40 13.59; N134 1.61 8.89 14.46; H137 1.64 7.88 14.22; H140 2.37 9.11 15.10; N144 -2.07 8.46 14.53; In160 -0.21 9.37 15.78; Cl161 -0.33 7.35 17.05; Cl162 1.46 10.80 16.90; Cl163 -2.03 10.96 16.23", "saddle 1": "Si68 2.67 7.39 11.56; Si86 1.49 9.84 12.97; Si91 1.15 5.15 13.03; N104 2.20 6.51 12.96; H128 3.01 6.37 13.57; N134 1.69 8.89 14.45; H137 1.88 7.90 14.24; H140 2.36 9.31 15.17; N144 -2.16 8.62 14.50; In160 -0.16 8.96 15.56; Cl161 -0.30 7.05 16.95; Cl162 2.94 10.45 16.58; Cl163 -1.15 10.79 16.68", "saddle 2": "Si68 2.69 7.43 11.52; Si86 1.46 9.80 13.04; Si91 1.14 5.12 13.03; N104 2.18 6.58 13.01; H128 3.02 6.50 13.61; N134 1.54 8.72 14.38; H137 1.70 7.44 13.63; H140 2.41 8.60 14.93; N144 -2.23 8.68 14.48; In160 -0.23 8.72 15.49; Cl161 -0.68 6.87 16.92; Cl162 4.31 7.62 15.35; Cl163 -0.62 10.65 16.81", "the path's end": "Si68 2.69 7.43 11.52; Si86 1.46 9.80 13.05; Si91 1.13 5.11 13.03; N104 2.18 6.58 13.01; H128 3.02 6.49 13.61; N134 1.54 8.74 14.40; H137 1.70 7.40 13.60; H140 2.40 8.60 14.93; N144 -2.22 8.69 14.48; In160 -0.23 8.72 15.51; Cl161 -0.72 6.87 16.92; Cl162 4.32 7.60 15.32; Cl163 -0.64 10.66 16.82"}, "run_times": ["search for the step's paths with the learned potential PET-MAD and D3(BJ) (163 atoms): 9,691 s on 16 vCPUs (AMD EPYC).", "first guesses at the step's saddles with the learned potential PET-MAD and D3(BJ) (163 atoms): 994 s on 16 vCPUs (AMD EPYC).", "searches for saddles and their ends with a learned potential, and not DFT, 3 runs (163 atoms): 38 to 378 s each on one shared H100.", "relaxations with a learned potential, and not DFT, 2 runs (161 to 163 atoms): 31 to 63 s each on one shared H100.", "checks of the proposed structures with the learned potential PET-MAD and D3(BJ), 2 runs (163 atoms): 44 to 519 s each on 8 vCPUs (AMD EPYC).", "search for the lowest product with the learned potential PET-MAD and D3(BJ) (163 atoms): 659 s on 16 vCPUs (AMD EPYC).", "single points of a molecule or a capped cluster in HSE06-D3(BJ), ωB97M-V, r²SCAN+rVV10, in a triple-zeta basis, in PySCF, 3 runs (2 to 24 atoms): 8 to 167 s each on 8 vCPUs (AMD EPYC).", "single points of a molecule or a capped cluster in HSE06-D3(BJ), ωB97M-V, r²SCAN+rVV10, in a triple-zeta basis, in PySCF, 6 runs (26 to 28 atoms): 210 to 327 s each on 16 vCPUs (AMD EPYC)."]}